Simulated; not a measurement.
{"formula": "BaAl2Te2Se2", "space_group": "Cccm", "property": "band gap under pressure", "method": {"name": "r²SCAN+rVV10, from cells of slightly less and more volume with the shape and atoms relaxed, at 0 K", "program": "dft", "known_error": "In our tests of r²SCAN on nine mostly stiff crystals without moments, the gap's dE/d ln V was on average 1.0 eV from the measured one and its dE/dP 7 meV per GPa, though a soft crystal's error per GPa can be many times that."}, "notes": ["The slopes leave out spin–orbit coupling, which can change them.", "The remaining notes are on the crystal's structure and ground state.", "The gap in r²SCAN+rVV10 is typically 20 to 30% too narrow, by our tests."], "caution": "Some of these results are doubtful; see the notes after them.", "structure": {"cell": {"a": 6.497, "b": 11.754, "c": 11.789}, "sites": [["Ba", "4a", 0, 0, 0.25], ["Al", "8l", 0.0164, 0.2536, 0], ["Te", "8l", 0.2481, 0.9182, 0], ["Se", "8k", 0.25, 0.25, 0.1581]], "relaxed_in": "r²SCAN+rVV10", "starting_structure": "a calculated one, made by putting other elements into a structure from the Materials Project or the Crystallography Open Database and relaxing it with the learned potential PET-OMat"}, "values": {"gap_slope_with_pressure_meV_per_GPa": -11.2, "gap_slope_with_log_volume_eV": 0.3, "least_direct_gap_slope_with_log_volume_eV": -0.27, "hydrostatic_bulk_modulus_GPa": 27.1}, "ground_state": {"method": "r²SCAN+rVV10", "program": "dft", "energy_above_hull_meV_per_atom": 25, "band_gap_eV": 2.46, "band_gap_with_spin_orbit_eV": 2.36, "magnetic_order": "none"}, "notes_on_the_results": {"notes": ["With 2% less and more volume (steps of 0.02 in ln V), and the shape and atoms relaxed, the pressure changes by +0.57 and −0.52 GPa, which is a bulk modulus of 27.1 GPa. Each 1% of volume changes a by 0.18%, b by 0.42% and c by 0.40%.", "The r²SCAN+rVV10 gap changes by −6 meV when squeezed and by +6 meV when stretched, so dE/d ln V is 0.30 eV and dE/dP is −11.2 meV per GPa.", "The least direct gap changes by +6 meV when squeezed and by −5 meV when stretched, so its dE/d ln V is −0.27 eV and its dE/dP is 9.9 meV per GPa.", "A slope of under 1 eV in the volume is within the method's error, so even its sign is unsure."]}, "run_times": {"this_property": ["r²SCAN+rVV10 relaxation in a fixed cell, 6 runs (14 atoms, 108 k-points): from 8 s (3 steps) to 35 s (4 steps) on 16 vCPUs, summing to 1.7 min.", "r²SCAN+rVV10 single point with band energies, 3 runs (14 atoms, 24 k-points, bands at 25 k-points): 6 to 10 s each on 16 vCPUs (Intel Xeon), summing to 23 s.", "Together these used 34 vCPU-minutes."]}}